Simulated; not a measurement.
{"material": "A free film of antipolar orthorhombic (Pbca) Hf0.5Zr0.5O2 with (201) faces, 8 layers of cations thick, at its crystal's own lattice, with 3 × (H2O taken up) on each face of the cell", "series": ["A free film of antipolar orthorhombic (Pbca) Hf0.5Zr0.5O2 with (201) faces, 8 layers of cations thick, at its crystal's own lattice, with both faces ended alike. What changes is the ending.", "A free film of a compound in the phase antipolar orthorhombic (Pbca) with (201) faces, 8 layers of cations thick, at its crystal's own lattice, with 3 × (H2O taken up) on each face of the cell. What changes is the compound.", "A free film of antipolar orthorhombic (Pbca) Hf0.5Zr0.5O2 with (201) faces, 8 layers of cations thick, at its crystal's own lattice, with n × (H2O taken up) on each face of the cell. What changes is the number n."], "method": "Plane-wave PAW DFT in VASP 6.6.1, with static nuclei and a 600 eV cutoff, on a neutral periodic film of Hf16Zr16O70H12 with 14 Å of vacuum and a dipole correction. It was cut from the crystal's r²SCAN+rVV10 structure (indexed on a cell of 10.023, 5.238 and 5.063 Å at 90.0°, 90.0° and 90.0°), with a face of 5.238 × 14.248 Å at 90.0°. Hf and Zr fill alternate planes, which cross the film. Energies are on a 2×1 k-mesh that is shifted off Γ. Levels are on a 2×2 one with Γ, which can miss a band's edge, and so are HSE06's energies, as differences from r²SCAN+rVV10's. One-shot HSE06 is HSE06's energy and levels on r²SCAN+rVV10's orbitals, without self-consistency. There is no vibrational energy, substrate or electrode. The learned potential PET-MAD, with an electrostatic term of ours, relaxed 2911 arrangements of a face on 5 cuts of the crystal, with the inside held, and then 128 whole films. It also relaxed 9 starts made from the forms that like films take at another thickness or strain, in a smaller cell or in a like compound, or from its own with Hf and Zr exchanged. With steps from PET-MAD, r²SCAN+rVV10 relaxed 5 structures, and this is the lowest that keeps the phase. The others ended +0.01, +0.12, +0.23 and +0.26 eV from it. No larger cell was searched, and no other phase unless this film or a like one fell into it. Every atom was free, with no symmetry. The other functionals' values are single points on that structure and on its crystal's. By our own marks, a film keeps its phase if at most a twentieth of its middle layers' bonds break, as few are new, and as vectors they lie within 0.35 Å of the crystal's on average. A bond that moves by over 1.2 Å counts as broken.", "known_errors": ["r²SCAN+rVV10's adsorption energies of water, with no vibrations, against 10 heats measured on oxides' powders: 39% off on average (our mark is 25%), and 10 are too large in size; the changes between them are 59% off (mark 50%), and 26 of 33 go the right way. This missed our marks.", "r²SCAN+rVV10's adsorption energies of water and ammonia, with no vibrations, against 6 from thermal desorption off single faces of TiO2 and MgO: 24% off on average (our mark is 25%), and 5 are too large in size; the changes between them are 40% off (mark 50%), and 6 of 6 go the right way. This met our marks.", "r²SCAN+rVV10's surface energies with water, against 7 measured on powders: 62% off on average (our mark is 25%), and 0 are too large in size; the changes between them are 92% off (mark 50%), and 13 of 17 go the right way. This missed our marks.", "The crystals' ionisation energies in HSE06, one-shot or self-consistent, against 9 from photoemission on oxides and GaN: 7% off on average (our mark is 10%), and 3 are too large in size; the changes between them are 71% off (mark 50%), and 24 of 27 go the right way. This missed our marks.", "A search with twice the effort, from another seed, found a lower form, by over 0.02 J/m², in 3 of 34 films with an ending or moved ions that keep their phase. The largest gain was 0.09 J/m², or 8% of their mean surface energy.", "The records give the forms so found, but a film with no such start may have missed as much.", "With hydrogen on the faces, the levels depend on which of several nearly tied arrangements is lowest. In 33 of our first 94 watered films with several forms, those within 0.1 eV of each other differed by over 0.5 eV in the vacuum's step, and by up to 1.9 eV, or 30% of an ionisation energy.", "In PBEsol, Quantum ESPRESSO's energies for each area differ from VASP's by 1.1% on average, in 82 of our bare films.", "On average over the 306 of our bare Hf0.5Zr0.5O2 films that had both, one-shot HSE06 differs from self-consistent HSE06 by 0.2% in the energy for each area, +0.05 eV (+0.6%) in the ionisation energy and +0.13 eV (+2.4%) in the gap."], "thickness_at_the_crystal's_density_nm": 1.42, "r²SCAN+rVV10_phase": "Of the 162 bonds that its middle has as cut, it has broken 0, and it has made 0 new. As vectors they lie 0.05 Å from the crystal's. The coordination there is 6.8. So it keeps its phase.", "energies": {"about": "The film's energy over that of its crystal and the gases, for the area of its two faces, so it's their mean. The cell takes up 6 H2O, as free molecules at 0 K.", "surface_energy_J_per_m2": {"r²SCAN+rVV10": 0.678, "r²SCAN": 0.507, "PBEsol": 0.452, "LDA": 0.457, "one-shot HSE06": 0.46, "spread_as_percent_of_the_main_value": 33}, "the_compound's_usual_phase": "monoclinic (P2₁/c)", "the_film's_energy_over_that_phase's_crystal_and_the_gases_meV_per_cation": {"r²SCAN+rVV10": 219.1, "r²SCAN": 188.4, "PBEsol": 172.3, "LDA": 159.8, "one-shot HSE06": 188.6}, "its_own_crystal's_part_of_that_meV_per_cation": {"r²SCAN+rVV10": 21.6, "r²SCAN": 40.9, "PBEsol": 40.9, "LDA": 26.8, "one-shot HSE06": 54.8}, "coverage": "4.02 × (H2O taken up) per nm²", "energy_of_the_change_from_the_bare_film_eV": {"for": "each (H2O taken up)", "r²SCAN+rVV10": -1.861, "r²SCAN": -1.746, "PBEsol": -1.671, "LDA": -2.04, "one-shot HSE06": -1.645, "methods_agree_on_the_sign": "yes"}}, "r²SCAN+rVV10_stress": {"about": "The film's stress beyond its crystal's, as the mean of its two faces. It's positive where a face would shrink, and x is along the cell's first axis.", "surface_stress_N_per_m": {"xx": -1.09, "yy": 1.36, "xy": -0.04}}, "levels_eV": {"the_top's_vacuum_over_the_bottom's": {"r²SCAN+rVV10": 0.36, "r²SCAN": 0.35, "PBEsol": 0.35, "LDA": 0.37}, "about_the_edges": "Against the vacuum beside each face. The film's own edges are its last filled and first empty levels, wherever in the film they lie. The crystal's edges are those of the bulk, placed by the mean potential at the middle layers' cations, so they leave out surface states and confinement.", "the_film's_own_edges": {"r²SCAN+rVV10": {"top": {"ionisation_energy": 7.11, "electron_affinity": 2.67}, "bottom": {"ionisation_energy": 6.76, "electron_affinity": 2.32}, "gap": 4.44}, "one-shot HSE06": {"top": {"ionisation_energy": 7.9, "electron_affinity": 2.2}, "bottom": {"ionisation_energy": 7.55, "electron_affinity": 1.85}, "gap": 5.7}}, "the_crystal's_edges": {"r²SCAN+rVV10": {"top": {"ionisation_energy": 7.3, "electron_affinity": 2.82}, "bottom": {"ionisation_energy": 6.95, "electron_affinity": 2.47}, "gap": 4.48}, "one-shot HSE06": {"top": {"ionisation_energy": 8.06, "electron_affinity": 2.35}, "bottom": {"ionisation_energy": 7.7, "electron_affinity": 2.0}, "gap": 5.7}}, "change_in_the_crystal's_ionisation_energy_from_the_bare_film_as_the_faces'_mean": {"r²SCAN+rVV10": 0.63, "one-shot HSE06": 0.64, "methods_agree_on_the_sign": "yes"}}, "r²SCAN+rVV10_structure": {"about": "Coordinations are Hoppe's effective ones, with their weighted bond lengths. An anion's charge is Bader's, with its hydrogens'. A face's anions are those down to 1.2 Å under its outer layer of cations.", "space_group_within_0.05_A": "P1", "its_cut_leaves_two_like_faces": true, "the_crystal": {"coordination": 6.9, "bond_A": 2.141, "bader_charge_e": 2.67, "anions": ["8 O on 3 cations at 2.11 Å, -1.33 e", "8 O on 4 cations at 2.18 Å, -1.34 e"]}, "layers_of_cations_from_the_top": {"coordination": [5.7, 6.8, 6.8, 6.8, 6.8, 6.8, 6.8, 5.7], "bond_A": [2.084, 2.142, 2.14, 2.141, 2.141, 2.141, 2.142, 2.082], "bader_charge_e": [2.64, 2.67, 2.67, 2.67, 2.67, 2.67, 2.67, 2.64]}, "spacings_between_them_A": [1.678, 1.835, 1.768, 1.789, 1.769, 1.832, 1.679], "their_changes_from_the_crystal's_percent": [-6.1, 3.4, -1.1, 0.8, -1.0, 3.3, -6.1], "each_face's_anions_and_any_foreign_ones_inside": {"top": ["6 O on 3 cations at 2.10 Å, -1.30 e", "3 OH on 1 cation at 1.98 Å, -0.65 e", "3 OH on 2 cations at 2.19 Å, -0.70 e"], "bottom": ["6 O on 3 cations at 2.10 Å, -1.30 e", "3 OH on 1 cation at 1.98 Å, -0.65 e", "3 OH on 2 cations at 2.19 Å, -0.70 e"]}, "cell_A": [[5.238, 0.0, 0.0], [0.0, 14.248, 0.0], [0.0, 0.0, 32.0]], "fractional_positions": {"H": "0.0097 0.6375 0.7809; 0.9481 0.7983 0.7572; 0.6707 0.1250 0.7505; 0.6741 0.2667 0.7207; 0.3168 0.2982 0.7171; 0.4592 0.7118 0.7138; 0.9585 0.4459 0.2857; 0.9813 0.8446 0.2822; 0.5633 0.8866 0.2518; 0.4437 0.3592 0.2426; 0.3717 0.0556 0.2264; 0.5144 0.5203 0.2191", "O": "0.9798 0.6675 0.7546; 0.9518 0.8632 0.7477; 0.7927 0.1739 0.7448; 0.1323 0.2858 0.7172; 0.2274 0.5102 0.7016; 0.6326 0.3188 0.7006; 0.2303 0.0190 0.7004; 0.7362 0.5301 0.6926; 0.7580 0.0316 0.6895; 0.3662 0.7051 0.6880; 0.8519 0.7587 0.6748; 0.3697 0.1622 0.6607; 0.2729 0.8828 0.6469; 0.2431 0.3830 0.6438; 0.8695 0.1953 0.6436; 0.7602 0.4073 0.6338; 0.7444 0.9050 0.6338; 0.1238 0.5913 0.6327; 0.6286 0.6320 0.6172; 0.1225 0.0289 0.6070; 0.2387 0.7587 0.5896; 0.6206 0.0717 0.5886; 0.2632 0.2580 0.5876; 0.7612 0.7795 0.5788; 0.3735 0.4665 0.5780; 0.7428 0.2811 0.5780; 0.8729 0.5045 0.5591; 0.3726 0.9052 0.5508; 0.8731 0.9443 0.5340; 0.2612 0.6311 0.5329; 0.2404 0.1301 0.5317; 0.1223 0.3400 0.5224; 0.7374 0.6525 0.5223; 0.7632 0.1533 0.5222; 0.6195 0.3805 0.5037; 0.1194 0.7774 0.4960; 0.6225 0.8182 0.4775; 0.2371 0.5055 0.4775; 0.2638 0.0049 0.4770; 0.7404 0.0279 0.4676; 0.7613 0.5270 0.4669; 0.3722 0.2143 0.4655; 0.8729 0.2529 0.4487; 0.3735 0.6533 0.4410; 0.2429 0.8769 0.4217; 0.8727 0.6913 0.4216; 0.2612 0.3789 0.4207; 0.7637 0.8999 0.4121; 0.1214 0.0857 0.4107; 0.7388 0.4000 0.4103; 0.6230 0.1293 0.3924; 0.1289 0.5267 0.3822; 0.6243 0.5667 0.3670; 0.2598 0.7496 0.3669; 0.2432 0.2530 0.3657; 0.7374 0.7760 0.3559; 0.3706 0.9599 0.3551; 0.7713 0.2766 0.3533; 0.8678 0.9961 0.3384; 0.3513 0.3993 0.3248; 0.8656 0.4528 0.3115; 0.2613 0.1244 0.3100; 0.2359 0.6281 0.3071; 0.1235 0.8338 0.3011; 0.7351 0.1426 0.3002; 0.7254 0.6482 0.2981; 0.6279 0.8679 0.2791; 0.4466 0.2941 0.2519; 0.4793 0.4904 0.2453; 0.4457 0.0056 0.2424", "Hf": "0.0260 0.1416 0.6959; 0.0026 0.6341 0.6946; 0.5372 0.2753 0.6356; 0.5440 0.7747 0.6353; 0.0392 0.8914 0.5864; 0.0396 0.3887 0.5841; 0.5360 0.0234 0.5265; 0.5325 0.5205 0.5255; 0.0322 0.6378 0.4743; 0.0362 0.1343 0.4728; 0.5385 0.7696 0.4158; 0.5398 0.2670 0.4133; 0.0430 0.3842 0.3645; 0.0374 0.8829 0.3638; 0.5023 0.5239 0.3054; 0.5350 0.0197 0.3029", "Zr": "0.9756 0.9108 0.6912; 0.9685 0.4071 0.6895; 0.4609 0.5169 0.6453; 0.4714 0.0205 0.6452; 0.9672 0.1470 0.5813; 0.9669 0.6465 0.5802; 0.4644 0.7633 0.5302; 0.4682 0.2611 0.5288; 0.9688 0.8970 0.4708; 0.9645 0.3948 0.4696; 0.4666 0.5120 0.4196; 0.4680 0.0102 0.4176; 0.9722 0.1384 0.3546; 0.9599 0.6424 0.3544; 0.4646 0.7505 0.3105; 0.4744 0.2479 0.3087"}}, "run_times": ["a crystal's r²SCAN+rVV10 relaxation in VASP, with steps from PET-MAD, 2 runs (12 to 24 atoms): 255 to 776 s each on 16 vCPUs (AMD EPYC).", "a search of the faces with the learned potential PET-MAD, 14 runs (96 to 114 atoms): 465 to 2,363 s each on 16 vCPUs (AMD EPYC, Intel Xeon).", "a film's r²SCAN+rVV10 relaxation in VASP, with steps from PET-MAD, 9 runs (96 to 114 atoms): 1,095 to 3,500 s each on 32 vCPUs (AMD EPYC, Intel Xeon).", "relaxations with the learned potential PET-MAD, 7 runs (96 to 114 atoms): 52 to 132 s each on 8 vCPUs (AMD EPYC, Intel Xeon).", "a film's single points in VASP, in r²SCAN+rVV10, r²SCAN, PBEsol and the LDA, with Bader's charges by critic2, 2 runs (96 to 114 atoms): 2,164 to 3,581 s each on 32 vCPUs (AMD EPYC).", "a film's one-shot HSE06 single point in VASP, after one in r²SCAN+rVV10, 2 runs (96 to 114 atoms): 3,253 to 4,565 s each on 32 vCPUs (AMD EPYC).", "a crystal's single points in VASP, in r²SCAN+rVV10, r²SCAN, PBEsol and the LDA, with Bader's charges by critic2, 3 runs (12 to 24 atoms): 315 to 505 s each on 16 vCPUs (AMD EPYC).", "a crystal's one-shot HSE06 single point in VASP, after one in r²SCAN+rVV10, 2 runs (24 atoms): 281 to 642 s each on 16 vCPUs (AMD EPYC, Intel Xeon).", "a crystal's one-shot HSE06 single point in VASP, after one in r²SCAN+rVV10 (12 atoms): 210 s on 8 vCPUs (AMD EPYC).", "a molecule's r²SCAN+rVV10 relaxation in VASP, and its single points in the other functionals (3 atoms): 457 s on 16 vCPUs (AMD EPYC)."]}